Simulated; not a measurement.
{"formula": "TiFe4Ir", "space_group": "F-43m", "property": "relaxed structure and formation energy", "method": {"name": "r²SCAN", "program": "dft", "known_error": "On magnetic metals in our tests, it missed measured formation enthalpies by 0.08 eV per atom and volumes by 2% on average. Its competing phases and elements may have used any of our builds. Put on one zero, their energies agreed within 0.13 meV per atom in nine of ten, but about one magnetic run in fifty ended in another state."}, "notes": ["A learned potential took the relaxation's first steps, and DFT finished it. No distortion of lower symmetry was looked for, except any that an order of spins or orbitals brings, so the crystal may be unstable against one.", "The values with spin–orbit coupling rest on a further run, with no atom moved and the spins started along c. All the others leave it out.", "The hull is built from a list of measured and predicted phases of these elements, in the same method. Most of those were relaxed by a learned potential and then loosely by DFT, which in a few left the potential's cell as it was.", "In our tests the cohesive energies of 22 transition metals missed by 0.4 eV per atom on average, and a compound carries its elements' errors in proportion.", "The states at the Fermi level are averaged over about 0.1 eV.", "The formation energy is relative to ω-Ti (lower in r²SCAN than its usual form), ferromagnetic bcc Fe and fcc Ir.", "Our list of phases has no other structure of this formula, so none was compared.", "r²SCAN puts the magnetic metals Cr, Fe and Co too low in energy beside many of their compounds, so one that has been made can seem unstable, most of all where that element is among its competing phases. In our tests, the formation energies of CoSb, Co₂P, Zr₂Co, HfCo₂, FeGe, FeSi and Cr₃Si lay about 0.1 to 0.2 eV per atom above measured ones, but those of Pt's alloys with Cr or Fe (CrPt₃, FePt, FePt₃ and Fe₃Pt) lay about as far below.", "The magnetic orders were compared without spin–orbit coupling, which is strong on Ir, and can change which is lowest.", "r²SCAN can give a metal moments that are too large, or that the real one lacks, and can choose the wrong order."], "values": {"formation_energy_eV_per_atom": -0.203, "energy_above_hull_meV_per_atom": 116, "cohesive_energy_eV_per_atom": 5.28, "band_gap_eV": 0.0, "states_at_fermi_level_per_eV_per_atom": 0.83, "unenhanced_sommerfeld_coefficient_mJ_per_K2_per_mol_of_atoms": 1.95, "density_g_per_cm3": 9.99, "volume_Å3_per_atom": 12.84, "magnetic_order": "ferrimagnetic", "kind_of_order_is_decided_in_this_method": true, "net_moment_μB_per_formula_unit": 10.17, "formation_energy_with_spin_orbit_eV_per_atom": -0.205, "band_gap_with_spin_orbit_eV": 0.0, "states_at_fermi_level_with_spin_orbit_per_eV_per_atom": 0.82, "dimensions_of_bonding": 3, "is_polar": false, "nearest_neighbours_Å": {"Fe–Fe": 2.38, "Fe–Ir": 2.8, "Ti–Fe": 2.8}, "neighbours": {"Ti": "12 Fe at 2.80 Å and 4 Ir at 2.92 Å", "Fe": "6 Fe (3 at 2.38 and 3 at 2.39 Å), 3 Ir at 2.80 Å and 3 Ti at 2.80 Å [icosahedron]", "Ir": "12 Fe at 2.80 Å and 4 Ti at 2.92 Å"}, "lowest_mixture_of_other_formulas": [{"formula": "Fe", "share_of_atoms": 0.667}, {"formula": "TiIr", "space_group": "Cmmm", "share_of_atoms": 0.333, "formation_energy_eV_per_atom": -0.957, "structure_is_from": "OQMD"}], "energy_above_that_mixture_meV_per_atom": 116}, "structure": {"cell": {"a": 6.754}, "sites": [["Ti", "4a", 0, 0, 0], ["Fe", "16e", 0.6247, 0.6247, 0.6247], ["Ir", "4c", 0.25, 0.25, 0.25]], "relaxed_in": "r²SCAN", "before_relaxation": {"source": "a calculated one from the Alexandria database", "space_group": "F-43m", "cell": {"a": 6.68}, "sites": [["Ti", "4a", 0, 0, 0], ["Fe", "16e", 0.6252, 0.6252, 0.6252], ["Ir", "4c", 0.25, 0.25, 0.25]]}}, "run_times": {"relaxation_and_ground_state": ["The learned potential PET-OMat, first guess at the structure, which DFT may not use (6 atoms): 8 s on 4 vCPUs (AMD EPYC).", "r²SCAN single point (6 atoms, 5×5×5 k-mesh, spin-polarised): 9 s on 4 vCPUs (Intel Xeon).", "r²SCAN relaxation (6 atoms, 8×8×8 k-mesh, spin-polarised, 5 steps): 19 s on 4 vCPUs (Intel Xeon).", "r²SCAN relaxation, 2 runs (12 atoms, 256 k-points, spin-polarised): 16 s (6 steps) and 30 s (7 steps) on 16 vCPUs (AMD EPYC).", "r²SCAN single point, 10 runs: from 6 s (6 atoms, 8×8×8 k-mesh, light settings) to 28 s (12 atoms, 256 k-points, spin-polarised, light settings) on 4 vCPUs, summing to 3.1 min.", "r²SCAN single point (12 atoms, 784 k-points, spin-polarised): 18 s on 16 vCPUs (AMD EPYC).", "r²SCAN single point with band energies (6 atoms, 11×11×11 k-mesh, bands at 108 k-points, spin-polarised): 19 s on 4 vCPUs (Intel Xeon).", "r²SCAN single point with density of states (6 atoms, 6×6×6 k-mesh, 12×12×12 k-mesh for the density of states, spin-polarised): 16 s on 4 vCPUs (AMD EPYC).", "r²SCAN+SOC single point with density of states (6 atoms, 6×6×6 k-mesh, 12×12×12 k-mesh for the density of states): 13 s on 16 vCPUs (AMD EPYC).", "Together these used 38 vCPU-minutes."]}}